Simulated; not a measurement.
{"formula": "Ag3SiSe4", "space_group": "Pmn2_1", "property": "Bader charges", "method": {"name": "r²SCAN+rVV10, with Bader's analysis of the density", "program": "our DFT code", "known_error": "In our tests on over 100 crystals, our DFT code's and VASP's mean charges of an element differed by 0.01 e in the median, and by about 0.3 e at most, in perchlorates, where our DFT code's match a calculation with all the electrons."}, "notes": ["A Bader charge is not an oxidation state: in a salt it's usually smaller, and in an alloy it also counts how the atoms share the space.", "Our own script averages the atoms' charges, and gives any maximum of the density on a bond between two like atoms of a non-metal or metalloid to those atoms.", "Electrons between the atoms, as in an electride, count as an atom's unless the density has a maximum there."], "caution": "The crystal's structure or ground state is in some doubt; see the notes after the results.", "values": {"mean_charges_e": {"Ag": 0.35, "Si": 2.19, "Se": -0.81}, "mean_basin_volumes_Å3": {"Ag": 21.0, "Si": 8.6, "Se": 29.5}}, "structure": {"cell": {"a": 7.83, "b": 7.346, "c": 6.595}, "sites": [["Ag", "2a", 0, 0.1689, 0], ["Ag", "4b", 0.2052, 0.2658, 0.3695], ["Si", "2a", 0, 0.7979, 0.4066], ["Se", "2a", 0, 0.0702, 0.5773], ["Se", "2a", 0, 0.8188, 0.0601], ["Se", "4b", 0.2273, 0.6273, 0.5042]], "relaxed_in": "r²SCAN+rVV10", "starting_structure": "a calculated one from the Alexandria database"}, "ground_state": {"method": "r²SCAN+rVV10", "program": "our DFT code", "energy_above_hull_meV_per_atom": 43, "magnetic_order": "none"}, "notes_on_the_results": {"notes": ["The remaining notes are on the crystal's structure and ground state.", "The crystal's relaxation moved far from the starting structure."]}, "run_times": {"this_property": ["Our DFT code, r²SCAN+rVV10 single point with Bader charges (16 atoms, 240 k-points): 56 s on 16 vCPUs (Intel Xeon)."]}}